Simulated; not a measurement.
{"formula": "HfNi2Pd", "space_group": "P4/mmm", "property": "plasma frequency and Fermi velocity", "method": {"name": "r²SCAN", "program": "The DFT code and BoltzTraP2 26.3.1", "known_error": "In our tests on 28 metals, its plasma frequencies missed the measured ones by 13% in the median and were mostly too high, most of all in the magnets Fe and FeSn, at 1.7 and 2.6 times the measured."}, "notes": ["BoltzTraP2 interpolated the bands from 322 irreducible k-points. The sums over the Fermi surface are at 300 K, without spin–orbit coupling. The plasma frequency is Drude's, unscreened. All electrons are taken to have one mean free path λ, which isn't calculated. Correlations that make electrons heavier are left out."], "values": {"plasma_frequency_eV": 2.55, "rms_fermi_velocity_1e5_m_per_s": 3.9, "resistivity_times_mean_free_path_1e-16_ohm_m2": 45.6, "lowest_plasma_frequency_eV": 2.22, "highest_plasma_frequency_eV": 2.7, "resistivity_times_mean_free_path_along_best_axis_1e-16_ohm_m2": 39.5, "resistivity_times_mean_free_path_along_worst_axis_1e-16_ohm_m2": 66.4}, "structure": {"cell": {"a": 3.842, "c": 3.716}, "sites": [["Hf", "1a", 0, 0, 0], ["Ni", "2e", 0, 0.5, 0.5], ["Pd", "1c", 0.5, 0.5, 0]], "relaxed_in": "r²SCAN", "starting_structure": "a calculated one from the Alexandria database"}, "ground_state": {"method": "r²SCAN", "program": "dft", "energy_above_hull_meV_per_atom": 65, "magnetic_order": "none"}, "notes_on_the_results": {"notes": ["The plasma frequency is 2.70 eV in the ab plane and 2.22 along c, with a root mean square of 2.55. On their own k-mesh, these sums have 0.22 states per eV and atom at the Fermi level.", "The resistivity times λ is 39.5 × 10⁻¹⁶ Ω m² in the ab plane and 66.4 along c, with a harmonic mean of 45.6."]}, "run_times": {"this_property": ["r²SCAN single point with band energies, 3 runs (4 atoms, 784 k-points): from 9 s (bands at 135 k-points) to 14 s (bands at 320 k-points) on 4 vCPUs (AMD EPYC), summing to 34 s.", "BoltzTraP2, band interpolation and Boltzmann transport, 2 runs (4 atoms, 3 bands): 6 s (135 irreducible k-points) and 7 s (322 irreducible k-points) on 4 vCPUs (AMD EPYC).", "Together these used 3.1 vCPU-minutes."]}}